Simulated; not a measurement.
{"formula": "Na2Pd3O4", "space_group": "Immm", "property": "quasiparticle band gap", "method": {"name": "G₀W₀ from r²SCAN, without phonons or spin–orbit coupling, but for the values that name the coupling", "program": "dft", "known_error": "In our tests on nine compounds of Fe, Co, Ni, Ru or Pt without moments, whose gaps are under 3 eV, G₀W₀ from r²SCAN missed the measured gap by 0.25 eV on average, and was usually too wide."}, "notes": ["For the gap with spin–orbit coupling, each band edge is moved as the coupling moves it in r²SCAN.", "The DFT code gives the quasiparticle levels, and our own scripts extrapolate them in plane waves and k-points and interpolate them onto a denser mesh of k-points.", "Coordinates of k are in the reciprocal axes of the conventional cell."], "values": {"band_gap_eV": 1.47, "gap_type": "direct, or nearly so", "valence_top_at": "zone-boundary point k = (0.5, 0, 0.5)", "conduction_bottom_at": "zone-boundary point k = (0.5, 0, 0.5)", "least_direct_gap_eV": 1.47, "numerical_error_eV": 0.08, "quasiparticle_weight_at_valence_top": 0.71, "quasiparticle_weight_at_conduction_bottom": 0.7, "gap_between_the_same_states_in_r²SCAN_eV": 0.58, "gap_between_the_same_states_with_bare_exchange_eV": 9.4, "band_gap_with_spin_orbit_eV": 1.47, "least_direct_gap_with_spin_orbit_eV": 1.47}, "structure": {"cell": {"a": 3.056, "b": 5.467, "c": 13.136}, "sites": [["Na", "4i", 0, 0, 0.2018], ["Pd", "2b", 0, 0.5, 0.5], ["Pd", "4j", 0.5, 0, 0.3932], ["O", "8l", 0, 0.2464, 0.3842]], "relaxed_in": "r²SCAN", "starting_structure": "a calculated one from the Materials Project"}, "ground_state": {"method": "r²SCAN", "program": "dft", "energy_above_hull_meV_per_atom": 0, "band_gap_eV": 0.58, "magnetic_order": "none"}, "notes_on_the_results": {"notes": ["Other k-points, in another valley or along a flat band, lie so near an edge in energy that whether the gap is direct is too close to tell. Taken at face value, the valence band is 0.05 eV lower at a point near k = (0.5, 0.1, 0) than at the zone-boundary point k = (0.5, 0, 0.5), and the conduction band is about as high at a point near k = (0.44, 0, 0) as at the zone-boundary point k = (0.5, 0, 0.5).", "On 135 k-points, with the screening and the empty bands cut off at 100 eV, G₀W₀'s gap is an unconverged 1.46 eV. Extrapolating the mesh, from 72 and 135 points, changes that by +0.01 eV. Extrapolating the basis, by runs with harder PAW files and cutoffs of up to 260 eV on a coarser mesh, and by a remainder that is fitted to higher cutoffs in small cells, changes it by 0.00 eV. The numerical error is about ±0.08 eV, mostly from carrying the basis's effect from the coarser mesh to the edge states.", "Spin–orbit coupling changes r²SCAN's gap by under 0.02 eV."]}, "run_times": {"this_property": ["G₀W₀@r²SCAN quasiparticle energies with their ground state, 4 runs (9 atoms): from 8 s (16 k-points, 297 bands, 100 eV screening cutoff) to 27 s (72 k-points, 297 bands, 100 eV screening cutoff) on 4 vCPUs (Intel Xeon), summing to 74 s.", "G₀W₀@r²SCAN quasiparticle energies with their ground state, 2 runs (9 atoms): 8 s (135 k-points, 297 bands, 100 eV screening cutoff) and 9 s (16 k-points, 1,093 bands, 260 eV screening cutoff) on 16 vCPUs (AMD EPYC).", "r²SCAN single point with band energies, 2 runs (9 atoms, 200 k-points): 7 s (bands at 2 k-points) and 8 s (bands at 45 k-points) on 4 vCPUs (Intel Xeon).", "r²SCAN+SOC single point with band energies (9 atoms, 135 k-points, with a search for the band edges over many further k-points): 4 s on 16 vCPUs (AMD EPYC).", "Together these used 12 vCPU-minutes."]}}